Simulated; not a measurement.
{"formula": "Rb2Y2HfS6", "space_group": "C2/m", "property": "orbital make-up of the electronic states", "method": {"name": "r²SCAN+rVV10, with Löwdin's projections of the states", "program": "our DFT code", "known_error": "In our tests on 61 crystals, our DFT code and VASP agreed within 0.05 eV on a centre and 1 point on a share nine times in ten, but another choice of orbitals often changes a share by 10 to 60% of itself, and typically moves a centre by 0.1 eV, or by 0.3 for an early metal's d and 0.7 for a metal's p."}, "notes": ["Our DFT code projects the states on free atoms' orbitals, made orthogonal by Löwdin's method, and our own script averages over energy, so counts and shares are approximate.", "A shell's centre is the mean energy of the middle 80% of its filled states, over all its element's atoms, and its marks are the means around their 10% and 90% points. Its count includes its share of the bonds, so a formally empty shell has one too.", "Energies are from the valence-band top, and states are counted down to −17 eV. A shell may have gaps between its marks, so its centre is a mean and needn't be a level. Weight in a distant band can pull a mark far out, and the centre too.", "The shares of the highest filled and the lowest empty state are means over any states that are degenerate with them. Those within 0.3 eV can differ, since a flatter band nearby can outweigh that state.", "The rest of the states lies in shells that aren't named, such as most elements' outer s, or in no orbital, as between the atoms. Most metals' empty p shells aren't projected on, so their neighbours' counts and shares take in part of that weight.", "The d shell of Y is wide enough to take in part of the neighbours' states, so its weight in the filled states can be too high.", "These states are calculated without spin–orbit coupling, which would split Hf 5d and Rb 4p.", "The remaining notes are on the crystal's structure and ground state.", "The gap in r²SCAN+rVV10 is typically 20 to 30% too narrow, by our tests."], "values": {"filled_shells": {"Rb 4p": {"electrons_per_atom": 6.0, "centre_eV": -10.18, "lower_mark_eV": -10.7, "upper_mark_eV": -10.0}, "Y 4d": {"electrons_per_atom": 1.8, "centre_eV": null, "lower_mark_eV": null, "upper_mark_eV": -1.1}, "Hf 5d": {"electrons_per_atom": 2.5, "centre_eV": null, "lower_mark_eV": null, "upper_mark_eV": -1.7}, "S 3p": {"electrons_per_atom": 4.8, "centre_eV": -1.68, "lower_mark_eV": -3.0, "upper_mark_eV": -0.5}}, "shares_within_0.3_eV_of_the_valence_band_top_percent": {"S 3p": 95, "Y 4d": 2, "Hf 5d": 1, "the rest": 2}, "shares_within_0.3_eV_of_the_conduction_band_bottom_percent": {"Y 4d": 41, "Hf 5d": 33, "S 3p": 13, "the rest": 13}, "shares_of_the_highest_filled_state_percent": {"S 3p": 98, "the rest": 2}, "shares_of_the_lowest_empty_state_percent": {"Y 4d": 41, "Hf 5d": 31, "S 3p": 13, "the rest": 15}}, "structure": {"cell": {"a": 6.774, "b": 11.653, "c": 8.091, "beta": 106.72}, "sites": [["Rb", "4g", 0, 0.1709, 0], ["Y", "4h", 0, 0.3335, 0.5], ["Hf", "2c", 0, 0, 0.5], ["S", "4i", 0.2492, 0, 0.3134], ["S", "8j", 0.2223, 0.1573, 0.6877]], "relaxed_in": "r²SCAN+rVV10", "starting_structure": "a calculated one from the Alexandria database"}, "ground_state": {"method": "r²SCAN+rVV10", "program": "our DFT code", "energy_above_hull_meV_per_atom": 0, "magnetic_order": "none"}, "notes_on_the_results": {"notes": ["Part of Y 4d lies far down, among the s bands, which pull its lower mark down to −11.4 eV, and can pull its centre too, which comes out at −3.08 eV, so neither is given as a value.", "Part of Hf 5d lies far down, among the s bands, which pull its lower mark down to −10.8 eV, and can pull its centre too, which comes out at −3.16 eV, so neither is given as a value.", "The highest energy at which Rb 4p holds most of the states is −9.82 eV, and the next band begins 6.10 eV above that."]}, "run_times": {"this_property": ["Our DFT code, r²SCAN+rVV10 single point with density of states (11 atoms, 100 k-points, 700-point k-mesh for the density of states): 35 s on 16 vCPUs (Intel Xeon)."]}}